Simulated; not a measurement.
{"formula": "Li4Nb3V3Sb2O16", "space_group": "Cm", "property": "orbital make-up of the electronic states", "method": {"name": "r²SCAN+U (U = 1 eV on V), with Löwdin's projections of the states", "program": "our DFT code", "known_error": "In our tests on eleven compounds of Cr to Ni, VASP's U, which acts on other orbitals than our DFT code's, gave the d states 1 to 9 points more of the valence edge, in one made the lowest empty state another band's, and moved the d states' centre up by up to 0.4 eV and the anion's p down by up to 0.6 in the five where those were compared, while another choice of orbitals often changes a share by 10 to 60% of itself."}, "notes": ["Our DFT code projects the states on free atoms' orbitals, made orthogonal by Löwdin's method, and our own script averages over energy, so counts and shares are approximate.", "A shell's centre is the mean energy of the middle 80% of its filled states, over all its element's atoms, and its marks are the means around their 10% and 90% points. Its count includes its share of the bonds, so a formally empty shell has one too.", "What a shell has below the lowest energy that is counted, as in the 2s bands of N, O and F, is left out, so its count can be short.", "Energies are from the valence-band top, and states are counted down to −12 eV, or −17 for Sb 5s. A shell may have gaps between its marks, so its centre is a mean and needn't be a level. Weight in a distant band can pull a mark far out, and the centre too.", "The U lowers the filled states of the shell that it acts on and raises the empty ones, so these figures depend on its size.", "The shares of the highest filled and the lowest empty state are means over any states that are degenerate with them. Those within 0.3 eV can differ, since a flatter band nearby can outweigh that state.", "The rest of the states lies in shells that aren't named, such as most elements' outer s, or in no orbital, as between the atoms. Most metals' empty p shells aren't projected on, so their neighbours' counts and shares take in part of that weight.", "These states are calculated without spin–orbit coupling, which would split Sb 5p.", "The remaining notes are on the crystal's structure and ground state.", "In our tests on oxides, the gap in r²SCAN with a U missed measured ones by 0.5 eV on average, and was about as often too wide as too narrow.", "r²SCAN+U can choose the wrong magnetic order, or give one to a crystal that really has none."], "caution": "The crystal's structure or ground state is in some doubt; see the notes after the results.", "structure": {"cell": {"a": 10.395, "b": 6.008, "c": 10.673, "beta": 90.88}, "sites": [["Li", "2a", 0, 0, 0], ["Li", "2a", 0.0014, 0, 0.498], ["Li", "2a", 0.3343, 0, 0.0902], ["Li", "2a", 0.6634, 0, 0.606], ["Nb", "2a", 0.1767, 0, 0.7658], ["Nb", "4b", 0.0974, 0.2666, 0.2692], ["V", "2a", 0.8311, 0, 0.2794], ["V", "4b", 0.4189, 0.2407, 0.7766], ["Sb", "2a", 0.3451, 0, 0.4759], ["Sb", "2a", 0.6733, 0, 0.9706], ["O", "2a", 0.0036, 0, 0.1814], ["O", "2a", 0.0069, 0, 0.6787], ["O", "2a", 0.1618, 0, 0.3866], ["O", "2a", 0.3257, 0, 0.8852], ["O", "2a", 0.4918, 0, 0.6827], ["O", "2a", 0.5059, 0, 0.1655], ["O", "2a", 0.6658, 0, 0.3957], ["O", "2a", 0.8454, 0, 0.8808], ["O", "4b", 0.0799, 0.233, 0.886], ["O", "4b", 0.2434, 0.2459, 0.1705], ["O", "4b", 0.2523, 0.239, 0.6772], ["O", "4b", 0.4292, 0.2573, 0.3859]], "relaxed_in": "r²SCAN+U (U = 1 eV on V)", "starting_structure": "a calculated one from the Materials Project"}, "values": {"filled_shells": {"Nb 4d": {"electrons_per_atom": 2.7, "centre_eV": -5.49, "lower_mark_eV": -7.1, "upper_mark_eV": -1.0}, "V 3d": {"electrons_per_atom": 3.2, "centre_eV": -2.36, "lower_mark_eV": -6.0, "upper_mark_eV": -0.3}, "Sb 5s": {"electrons_per_atom": 1.6, "centre_eV": -7.18, "lower_mark_eV": -10.2, "upper_mark_eV": -1.6}, "Sb 5p": {"electrons_per_atom": 1.4, "centre_eV": -5.7, "lower_mark_eV": -7.3, "upper_mark_eV": -2.1}, "O 2p": {"electrons_per_atom": 5.0, "centre_eV": -4.77, "lower_mark_eV": -6.7, "upper_mark_eV": -3.1}}, "shares_within_0.3_eV_of_the_valence_band_top_percent": {"V 3d": 43, "Nb 4d": 33, "O 2p": 20, "Sb 5p": 1, "Sb 5s": 1, "the rest": 3}, "shares_within_0.3_eV_of_the_conduction_band_bottom_percent": {"V 3d": 49, "Nb 4d": 32, "O 2p": 14, "Sb 5p": 2, "the rest": 3}, "shares_of_the_highest_filled_state_percent": {"Nb 4d": 68, "O 2p": 25, "V 3d": 2, "Sb 5s": 1, "Sb 5p": 1, "the rest": 3}, "shares_of_the_lowest_empty_state_percent": {"Nb 4d": 68, "O 2p": 20, "V 3d": 5, "Sb 5p": 2, "the rest": 5}, "other_spins_edge_below_the_valence_band_top_eV": 0.01, "other_spins_edge_above_the_conduction_band_bottom_eV": 0.05, "top_and_bottom_have_opposite_spins": true}, "ground_state": {"method": "r²SCAN+U", "program": "our DFT code", "energy_above_hull_meV_per_atom": 134, "magnetic_order": "ferrimagnetic", "kind_of_order_is_decided_in_this_method": false}, "notes_on_the_results": {"notes": ["The remaining notes are on the crystal's structure and ground state.", "Started from a learned potential's guess instead, DFT relaxes the crystal into another form, with space group Cm and 12.16 Å³ per atom, which is 9 meV per atom lower, and which the energy above the hull doesn't count.", "The magnetic order is undecided, since most of the net moment is that of V spins, alone or in chains or layers, on which the other spins' couplings largely cancel, and no order was obtained that differs only in that these alternate.", "The electrons with a U may settle in several states, and this is the lowest that a search found in this cell."]}, "run_times": {"this_property": ["Our DFT code, r²SCAN+U single point with density of states (28 atoms, 108 k-points, 726-point k-mesh for the density of states, spin-polarised): 12 min on 16 vCPUs (Intel Xeon)."]}}